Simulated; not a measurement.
{"formula": "La8Cu2Al", "space_group": "C2/m", "property": "relaxed structure and formation energy", "method": {"name": "r²SCAN", "program": "dft", "known_error": "On alloys and other crystals with few anions or none in our tests, it missed measured formation enthalpies by 0.05 eV per atom and volumes by 1.5% on average. Its competing phases and elements may have used any of our builds. Put on one zero, their energies agreed within 0.13 meV per atom in nine of ten, but about one magnetic run in fifty ended in another state."}, "notes": ["The hull is built from a list of measured and predicted phases of these elements, in the same method. Most of those were relaxed by a learned potential and then loosely by DFT, which in a few left the potential's cell as it was.", "In our tests the cohesive energies of 22 transition metals missed by 0.4 eV per atom on average, and a compound carries its elements' errors in proportion.", "The states at the Fermi level are averaged over about 0.1 eV.", "A label such as La1 counts that element's sites, in the structure's order.", "The formation energy is relative to double hcp La, fcc Cu and fcc Al.", "Our list of phases has no other structure of this formula, so none was compared."], "caution": "Some of these results are doubtful; see the notes after them.", "values": {"formation_energy_eV_per_atom": -0.133, "energy_above_hull_meV_per_atom": 24, "cohesive_energy_eV_per_atom": 4.03, "band_gap_eV": 0.0, "states_at_fermi_level_per_eV_per_atom": 0.76, "unenhanced_sommerfeld_coefficient_mJ_per_K2_per_mol_of_atoms": 1.79, "density_g_per_cm3": 6.3, "volume_Å3_per_atom": 30.3, "magnetic_order": "none", "dimensions_of_bonding": 3, "is_polar": false, "nearest_neighbours_Å": {"La–Cu": 2.82, "La–Al": 3.26}, "neighbours": {"La1": "2 Cu at 3.17 Å, 1 Al at 3.28 Å and 9 La at 3.41 to 3.85 Å", "La2": "3 Cu (1 at 2.82 and 2 at 3.42 Å), 1 Al at 3.31 Å and 7 La at 3.52 to 3.72 Å", "La3": "3 Cu (1 at 2.90 and 2 at 3.66 Å) and 8 La at 3.52 to 3.83 Å", "La4": "1 Cu at 2.98 Å, 2 Al at 3.26 Å and 9 La at 3.41 to 3.99 Å", "Cu": "9 La at 2.82 to 3.66 Å", "Al": "8 La (4 at 3.26, 2 at 3.28 and 2 at 3.31 Å) [distorted cube]"}, "lowest_mixture_of_other_formulas": [{"formula": "La2Cu", "space_group": "Pnma", "share_of_atoms": 0.545, "formation_energy_eV_per_atom": -0.115, "structure_is_by_analogy": true}, {"formula": "La3Al", "space_group": "P6_3/mmc", "share_of_atoms": 0.364, "formation_energy_eV_per_atom": -0.259, "structure_is_from": "the Materials Project"}, {"formula": "La", "share_of_atoms": 0.091}], "energy_above_that_mixture_meV_per_atom": 24}, "structure": {"cell": {"a": 18.598, "b": 5.163, "c": 7.515, "beta": 112.53}, "sites": [["La", "4i", 0.088, 0, 0.4709], ["La", "4i", 0.1775, 0, 0.9975], ["La", "4i", 0.3105, 0, 0.6735], ["La", "4i", 0.4718, 0, 0.2304], ["Cu", "4i", 0.325, 0, 0.3024], ["Al", "2a", 0, 0, 0]], "relaxed_in": "r²SCAN", "before_relaxation": {"source": "a calculated one from the Alexandria database", "space_group": "C2/m", "cell": {"a": 16.684, "b": 5.402, "c": 8.638, "beta": 120.02}, "sites": [["La", "4i", 0.106, 0, 0.4529], ["La", "4i", 0.1847, 0, 0.9784], ["La", "4i", 0.3591, 0, 0.7905], ["La", "4i", 0.4287, 0, 0.2746], ["Cu", "4i", 0.2811, 0, 0.3871], ["Al", "2a", 0, 0, 0]]}}, "notes_on_the_results": {"notes": ["DFT reaches this structure both by itself and after a learned potential has taken the relaxation's first steps. No distortion of lower symmetry was looked for, except any that an order of spins or orbitals brings, so the crystal may be unstable against one.", "The crystal's relaxation moved far from the starting structure.", "No lower state came from starting with parallel or opposed spins."]}, "run_times": {"relaxation_and_ground_state": ["The learned potential PET-MAD, first guess at the structure, which DFT may not use (11 atoms): 13 s on 4 vCPUs (Intel Xeon).", "r²SCAN single point, 3 runs (11 atoms): from 12 s (96 k-points, light settings) to 43 s (36 k-points, spin-polarised) on 4 vCPUs (AMD EPYC), summing to 97 s.", "r²SCAN single point, 13 runs (11 atoms): from 11 s to 29 s (both of those: 96 k-points, spin-polarised, light settings) on 16 vCPUs (AMD EPYC), summing to 3.6 min.", "r²SCAN relaxation, 4 runs (11 atoms): from 15 s (48 k-points, 5 steps) to 70 s (135 k-points, 16 steps) on 16 vCPUs (AMD EPYC), summing to 2.3 min.", "r²SCAN single point with band energies (11 atoms, 144 k-points, bands at 204 k-points): 34 s on 16 vCPUs (AMD EPYC).", "Together these used 1.9 vCPU-hours."]}}